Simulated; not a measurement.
{"formula": "CsYTe3O8", "space_group": "R-3", "property": "relaxed structure and ground state", "method": {"name": "PBE+D3", "program": "dft", "in_general": "The crystal is relaxed with density functional theory in a plane-wave PAW code, using PBE+D3, with spin. That is PBE, a GGA functional, with the D3(BJ) correction for dispersion forces. DFT starts from a learned potential's guess (PET-MAD or PET-OMat) where that lies near the starting structure, and from the starting structure too where the guess goes far. A few collinear magnetic orders are tried wherever a moment survives, and the relaxation keeps the starting symmetry unless such an order lowers it. All this is at 0 K, for perfectly ordered crystals, without zero-point energy, spin–orbit coupling or a Hubbard U."}, "structure": {"cell": {"a": 7.361, "c": 29.013}, "sites": [["Cs", "6c", 0, 0, 0.1425], ["Y", "3a", 0, 0, 0], ["Y", "3b", 0, 0, 0.5], ["Te", "18f", 0.0016, 0.5001, 0.9411], ["O", "6c", 0, 0, 0.2612], ["O", "6c", 0, 0, 0.3802], ["O", "18f", 0.0083, 0.2488, 0.9514], ["O", "18f", 0.0421, 0.5153, 0.1226]], "relaxed_in": "PBE+D3", "starting_structure": "a measured one from the Crystallography Open Database", "before_relaxation": {"space_group": "R-3", "cell": {"a": 7.377, "c": 28.933}, "sites": [["Cs", "6c", 0, 0, 0.1426], ["Y", "3a", 0, 0, 0], ["Y", "3b", 0, 0, 0.5], ["Te", "18f", 0.0017, 0.4951, 0.94], ["O", "6c", 0, 0, 0.2593], ["O", "6c", 0, 0, 0.3819], ["O", "18f", 0.0063, 0.2477, 0.9513], ["O", "18f", 0.0424, 0.5274, 0.1228]]}}, "values": {"volume_Å3_per_atom": 17.46, "density_g_per_cm3": 5.36, "formation_energy_eV_per_atom": -1.741, "band_gap_eV": 3.38, "least_direct_gap_eV": 3.43, "magnetic_order": "none"}, "measured": ["Measured at 298 K: a = 7.377 Å and c = 28.933 Å (Kim et al., Inorganic Chemistry, 2014; COD 4341956). The relaxed volume is 0.2% smaller. In the measured cell, the relaxed fractional coordinates put every atom within 0.09 Å of its measured place."], "notes_on_the_results": {"notes": ["Relaxed CsYTe₃O₈: space group R-3, 26 atoms in the primitive cell, 17.46 Å³ per atom, 5.36 g/cm³", "Neighbours: Cs has 13 O at 3.11 to 3.78 Å. Y1 has 6 O at 2.29 Å [YO₆ octahedron, angles 86 to 94°]. Y2 has 6 O at 2.25 Å [YO₆ octahedron]. Te has 4 O (2 at 1.87 to 1.90 and 2 at 2.15 to 2.16 Å, the nearest two 101° apart). O1 has 3 Te at 2.15 Å and 1 Cs at 3.44 Å. O2 has 3 Te at 2.16 Å. O3 has 1 Te at 1.90 Å, 1 Y at 2.29 Å and 1 Cs at 3.27 Å. O4 has 1 Te at 1.87 Å, 1 Y at 2.25 Å and 3 Cs (1 at 3.11, 1 at 3.69 and 1 at 3.78 Å).", "Formation energy: −1.741 eV per atom, from bcc Cs (space group Im-3m), hcp Y (space group P6_3/mmc), trigonal Te (space group P3_121) and O₂ molecules.", "Magnetism: no moments survive from a start with parallel spins.", "Band gap (PBE+D3): 3.38 eV, indirect, from a point near k = (0, 0.43, 0.5) to a point near k = (0.64, −0.28, 0.51). The least direct gap is 3.43 eV, at a point near k = (0.5, −0.17, 0.2). Here k is in the reciprocal axes of the conventional cell."]}, "run_times": {"this_calculation": ["PBE+D3 single point, 2 runs (26 atoms): 9 s (25 k-points, spin-polarised) and 11 s (81 k-points) on 4 vCPUs (AMD EPYC).", "PBE+D3 relaxation (26 atoms, 25 k-points, 7 steps): 12 s on 16 vCPUs (Intel Xeon).", "PBE+D3 single point with band energies, 3 runs (26 atoms, 25 k-points): from 7 s (bands at 53 k-points) to 10 s (bands at 52 k-points) on 16 vCPUs (AMD EPYC), summing to 25 s.", "s-dftd3, D3 dispersion energies at several volumes (26 atoms): 1 s on 4 vCPUs (Intel Xeon).", "Together these used 11 vCPU-minutes."]}}